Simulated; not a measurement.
{"fragment": "CH3CH(CH3)NC(CH2)NCH(CH3)CH3", "formula": "C8H16N2", "face": "η₂-CuAl(001)", "about": "Part of a network of reactions for the thermal atomic layer deposition of CuAl on itself. The slab was cut from the crystal at rev-vdW-DF2's lattice (a = 12.064, b = 4.085, c = 6.914 Å), and is 11.3 Å thick, with its lowest 70% of atoms held and Al and Cu outermost. That cell is monoclinic, with β = 124.9°. In rev-vdW-DF2 it had the lowest surface energy of 43 endings of 6 low-index faces that aren't polar, each in its smallest cell, at chemical potentials midway between those of the film's equilibria with its two neighbouring solids. In rev-vdW-DF2's tests of this slab with Cl, CO and an adatom, a finer k-mesh than the energies' moved an energy of adsorption by up to 0.02 eV (1.6%), a wider cell (where the site was the same) by 0.01 eV (1.1%), and more held layers by 0.05 eV (3.6%), where the percentages are of those energies' mean size. The film is taken to be this form of the crystal, though it may grow in another, or be amorphous.", "method": "Plane-wave PAW DFT. rev-vdW-DF2 made the structures and vibrations, from starts that learned potentials proposed, and r²SCAN+rVV10, optB88-vdW and RPBE are single points on those structures. optB88-vdW is close kin to rev-vdW-DF2, so their agreement shows little, and RPBE has no dispersion, so it binds large fragments too weakly. A star marks what is adsorbed. Each fragment is alone in its cell on a clean face, where a film that grows is crowded and rough. Energies are electronic, with no zero-point energy unless they say so. The slab is Al72Cu66, with its lowest 96 atoms held, in a cell of 1.48 nm² by 30 Å, with a dipole correction. Its k-mesh is 2×2 shifted for structures and 3×3 shifted for energies, which are extrapolated from a Gaussian smearing of 0.2 eV. Each energy had a search for lower electronic states. rev-vdW-DF2's also tested for a magnet, and the other methods have spin only where it found one. Free molecules and solids were relaxed in rev-vdW-DF2 too, in cells and meshes of their own, and each method has one cutoff for them and the slab. Atoms count as bonded within 1.22 times the sum of their covalent radii plus 0.1 Å, and hollows of different stacking aren't told apart. Wavenumbers are with the slab held still, so by the reduced mass the stretch of a bond to one of its atoms is too low, by up to about half where that atom is much the lighter.", "search": "The learned potential PET-MAD relaxed 112 starts, which were made by docking it at random sites. It then tried 96 changes to the lowest. Another learned potential relaxed 144 more starts. DFT relaxed 4 of the proposed structures.", "known_errors": ["Against 9 binding energies of H, O and small molecules on Ru, Rh and Ir, derived from measurements, the mean absolute error was 0.33 eV (29% of the mean size) in rev-vdW-DF2, 0.49 (43%) in r²SCAN+rVV10, 0.33 (29%) in optB88-vdW and 0.29 (25%) in RPBE. In rev-vdW-DF2, all of them were too strong. RPBE's error is mostly that of NH₃ and two alkanes, which it binds too weakly or not at all. In rev-vdW-DF2, 7 differences between them of over 0.2 eV (0.61 on average) were 25% off, and 100% had the right sign. So rev-vdW-DF2 missed our pass mark (0.2 eV and 25%, with differences under 50% off and 85% right in sign). Trends between faces are barely tested. No measured case had a halogen, a precursor or a large ligand, or was on Mo or a compound.", "A random 75 early fragments were searched again, about three times as hard and from another seed. In rev-vdW-DF2 that found a state over 0.1 eV lower (3% of a mean formation energy) in 6 of them, by at most 0.8 eV. The larger ones among them had had about 50 to 65 starts on PET-MAD, where later ones have 112."], "formation_energy_eV": {"reaction": "8 CH4(g) + 2 NH3(g) → CH3CH(CH3)NC(CH2)NCH(CH3)CH3* + 11 H2(g)", "rev-vdW-DF2": 5.08, "r²SCAN+rVV10": 5.89, "optB88-vdW": 4.8, "RPBE": 8.4, "range": "3.60 eV, 60% of their mean size (1.09 eV without RPBE)", "signs": "agree"}, "in_rev-vdW-DF2": {"bonded": "C to 1 Al; N to 1 Al and 1 Cu; N to 1 Al", "bonds_to_the_slab_Å": {"C1–Al(s)": [2.17], "N5–Al(s)": [1.96], "N5–Cu(s)": [2.22], "N16–Al(s)": [1.97]}, "own_bonds_Å": {"C1–C4": 1.42, "C4–N5": 1.43, "N5–C6": 1.51, "C6–C8": 1.52, "C6–C12": 1.53, "C4–N16": 1.35, "N16–C17": 1.49, "C17–C19": 1.53, "C17–C23": 1.52}, "bader_charge_e": -1.6, "bader_charges_e": {"C1": -0.46, "C4": 0.78, "N5": -1.28, "C6": 0.31, "C8": 0.02, "C12": 0.02, "N16": -1.3, "C17": 0.32, "C19": 0.02, "C23": 0.01}, "work_function_eV": {"clean": 4.1, "with_it": 3.55}, "d_band_centre_of_the_bonded_atoms_when_clean_eV": -3.42, "largest_move_of_a_slab_atom_Å": 0.35, "poses_and_their_eV_above_it_on_the_structures_mesh": [["C to 1 Al; N to 1 Al and 1 Cu; N to 1 Al", 0.0], ["C to 1 Al; N to 1 Al; N to 1 Al and 1 Cu", 0.06], ["C to 1 Al; N to 1 Al (×2)", 0.11], ["C to 1 Al; N to 1 Al; N to 1 Al and 1 Cu", 0.16]], "structure_Å": "C1 0.00 0.00 2.14; H2 0.27 -1.05 2.30; H3 -0.88 0.32 2.70; C4 1.07 0.92 1.97; N5 2.35 0.42 1.59; C6 3.29 0.25 2.76; H7 4.18 -0.21 2.30; C8 3.72 1.56 3.40; H9 2.88 2.07 3.90; H10 4.51 1.37 4.14; H11 4.12 2.25 2.64; C12 2.76 -0.75 3.80; H13 3.54 -0.95 4.54; H14 2.48 -1.70 3.32; H15 1.88 -0.36 4.33; N16 0.91 2.26 2.03; C17 -0.21 2.77 2.87; H18 -1.17 2.38 2.48; C19 -0.04 2.34 4.34; H20 0.85 2.83 4.77; H21 0.09 1.25 4.45; H22 -0.92 2.64 4.92; C23 -0.27 4.29 2.83; H24 -1.04 4.65 3.53; H25 0.70 4.73 3.11; H26 -0.52 4.67 1.83; Al(s) -0.83 0.04 0.13; Cu(s) 3.34 1.56 -0.04; Al(s) 2.58 -0.84 0.11; Al(s) 1.32 3.02 0.26"}, "run_times": ["a search for a fragment's poses with the learned potential PET-MAD (164 atoms): 1,562 s on 16 vCPUs (AMD EPYC).", "relaxations with a learned potential, and not DFT (164 atoms): 50 s on one shared H100.", "rev-vdW-DF2 relaxation of a slab, 5 runs (138 to 164 atoms): 83 to 1,258 s each on 16 vCPUs (AMD EPYC, Intel Xeon).", "rev-vdW-DF2 single point on a slab, with a search for lower electronic states, 3 runs (138 to 164 atoms): 58 to 973 s each on 16 vCPUs (AMD EPYC, Intel Xeon).", "r²SCAN+rVV10 single point on a slab, with a search for lower electronic states, 2 runs (138 to 164 atoms): 311 to 729 s each on 16 vCPUs (AMD EPYC, Intel Xeon).", "optB88-vdW single point on a slab, with a search for lower electronic states, 2 runs (138 to 164 atoms): 134 to 238 s each on 16 vCPUs (AMD EPYC, Intel Xeon).", "RPBE single point on a slab, with a search for lower electronic states, 2 runs (138 to 164 atoms): 97 to 166 s each on 16 vCPUs (AMD EPYC, Intel Xeon).", "rev-vdW-DF2 force constants of an adsorbate by finite differences in the DFT code, 5 runs (164 atoms): 1,178 to 2,493 s each on 16 vCPUs (AMD EPYC, Intel Xeon)."]}